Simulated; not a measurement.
{"formula": "Ca2Ni3Rh", "space_group": "R-3m", "property": "optical response and colour of a metal", "method": {"name": "r²SCAN", "program": "dft", "known_error": "In our tests on 21 metals, its reflectance near 633 nm missed the measured one by 4 percentage points in the median, but by 19 to 28 in copper, TiN and AuAl₂, and in an earlier test by 38 in VN."}, "notes": ["The spectrum is that of independent particles, without local fields or spin–orbit coupling. The free electrons' damping isn't calculated, but taken as 0.1 eV. The transitions between bands are smeared by 0.1 eV, and their lifetimes, which would smooth peaks and dips, are left out.", "A reflectance is a flat surface's at normal incidence, and the colour is that of its mirror reflection in daylight. They and ε are means over polarisations. The film is free-standing and has that mean ε, and the sunlight is AM1.5G. The sphere is far smaller than the wavelength, and a value for a range is a mean over photon energy.", "These are the figures of the magnetic order that is given, and can change much with that order. The plasma energy and colour can be far off if the moments are false.", "The lowest plasmon is taken as the first energy at which ε₁ rises through zero with an ε₂ under 2, or under 5 if that zero is sharp. The strongest peak of energy loss can lie far higher. Over 8 eV ε₁ often grazes zero, so the plasmon can be many eV wide, and another zero could have counted. Its energy hasn't been tested against measurement."], "caution": "The crystal's structure or ground state is in some doubt; see the notes after the results.", "values": {"unscreened_plasma_energy_of_free_electrons_eV": 3.31, "least_unscreened_plasma_energy_over_polarisations_eV": 3.08, "polarisation_of_plasmon_and_onset": "along c", "lowest_plasmon_eV": 9.34, "interband_onset_eV": null, "reflectance_percent": {"450 nm": 51, "550 nm": 56, "633 nm": 61, "650 nm": 62}, "permittivity_at_633_nm": {"ε1": -7.5, "ε2": 16}, "interband_ε2": {"0.5 eV": 81, "0.75 eV": 55, "1 eV": 55, "1.25 eV": 34, "1.5 eV": 26, "2 eV": 15, "3 eV": 9.5, "5 eV": 6.7}, "plasmonic_quality_−ε1/ε2_at_633_nm": 0.47, "colour_CIELAB": {"L*": 80, "a*": 1, "b*": 6, "C*": 6}, "sunlight_absorbed_by_an_opaque_piece_percent": 37, "daylight_through_a_10_nm_film_percent": 30, "width_of_hyperbolic_range_eV": 0.0, "absorption_of_a_small_sphere_in_water_um2_per_um3": {"400 to 700 nm": 22, "700 to 1350 nm": 4.5}, "mean_interband_ε2_from_800_to_2500_nm": 48}, "structure": {"cell": {"a": 5.046, "c": 12.751}, "sites": [["Ca", "6c", 0, 0, 0.3755], ["Ni", "9d", 0.5, 0, 0.5], ["Rh", "3a", 0, 0, 0]], "relaxed_in": "r²SCAN", "starting_structure": "a calculated one from the Alexandria database"}, "ground_state": {"method": "r²SCAN", "program": "dft", "energy_above_hull_meV_per_atom": 0, "magnetic_order": "ferromagnetic", "kind_of_order_is_decided_in_this_method": false}, "notes_on_the_results": {"notes": ["The free electrons' plasma energy is 3.31 eV (3.1 across c and 3.7 along c). The plasmon is given for light polarised along c, where the crystal conducts best. That polarisation's ε₁ first rises through zero at 0.44 eV, but with an ε₂ of 97 that is too damped to count as a plasmon. The lowest zero that is sharp, or has little loss, is the plasmon at 9.34 eV.", "For light polarised along c, the ε₂ of the transitions between bands is already over 1 at 0.3 eV, the lowest energy that is looked at, so no onset is given. A clear window, in which it stays under 1 just above the plasmon, is looked for only where the plasmon lies under 5 eV.", "At 633 nm, depending on the polarisation, it reflects 59% across c and 66% along c, a contrast of 7 points.", "The absorption of a small sphere of it in water has no strong, clear peak between 0.5 and 5 eV, but rises to 76 μm² per μm³ by 5 eV. The sphere's plasmon needs ε₁ near −3.5 and a small ε₂.", "From 0.76 eV to 0.97 eV, ε₁ is negative for one polarisation and positive for another, and that is the widest of several such stretches. But to count as hyperbolic it has to be larger in size than ε₂ in both, and no such range is 0.05 eV wide. Within that stretch it comes nearest at 0.84 eV, where ε is 4.9 + 49i across c and −8.6 + 78i along c.", "The remaining notes are on the crystal's structure and ground state.", "DFT often gives a metal weak moments that the real one lacks, so this one's may not be real."]}, "run_times": {"this_property": ["r²SCAN single point with independent-particle optics (6 atoms, 1,024 k-points, 105 bands, k·p interpolation between the k-points, spin-polarised): 3.5 min on 4 vCPUs (AMD EPYC)."]}}